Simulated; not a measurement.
{"formula": "Ca2Au3Al4Si2", "space_group": "Cmmm", "property": "Mössbauer parameters", "of": {"nucleus": "197Au"}, "method": {"name": "r²SCAN", "program": "dft", "known_error": "Those of linear gold(I) were 11 to 38% too small, and those of square-planar gold(III) up to 1.9 mm/s off, most of all where the measured one is near zero."}, "notes": ["Spin–orbit coupling is left out, which can move the gradients at and beside Au. In our tests it moved some heavy elements' by next to nothing, and Bi's in Bi₂Se₃ by over half.", "The line was fitted to shifts from −1.47 to +2.45 mm/s, so one outside that range may be further off."], "structure": {"cell": {"a": 4.069, "b": 24.568, "c": 4.299}, "sites": [["Ca", "4i", 0, 0.1769, 0], ["Au", "2a", 0, 0, 0], ["Au", "4j", 0, 0.3754, 0.5], ["Al", "4i", 0, 0.4357, 0], ["Al", "4j", 0, 0.06, 0.5], ["Si", "4j", 0, 0.2759, 0.5]], "relaxed_in": "r²SCAN", "starting_structure": "a calculated one, made by putting other elements into a structure from the Materials Project or the Crystallography Open Database and relaxing it with the learned potential PET-OMat"}, "values": {"sites": {"Au1": {"isomer_shift_mm_per_s": null, "quadrupole_splitting_mm_per_s": 0.67, "Vzz_1e21_V_per_m2": 6.29, "asymmetry": 0.23, "Vzz_axis": "along b"}, "Au2": {"isomer_shift_mm_per_s": null, "quadrupole_splitting_mm_per_s": -1.99, "Vzz_1e21_V_per_m2": -18.0, "asymmetry": 0.52, "Vzz_axis": "along b (towards a neighbouring Si)"}}}, "ground_state": {"method": "r²SCAN", "program": "dft", "energy_above_hull_meV_per_atom": 0, "magnetic_order": "none"}, "notes_on_the_results": {"notes": ["The parameters are for atoms at rest. Velocities are for the γ ray of 77.3 keV. The splitting has the sign of eQVzz, for the ground level's tabulated quadrupole moment Q of +547 mb (Stone, IAEA, INDC(NDS)-0833, 2021). A site's number counts its element's sites in the structure's order.", "At Au1 the isomer shift comes out as +5.84 mm/s.", "At Au2 the isomer shift comes out as +5.07 mm/s.", "By Löwdin's projections in the DFT code, Au1's d orbitals hold 9.50 electrons, and dxy + dx²−y² − (dxz + dyz)/2 − dz² is 0.00, with z along the axis of Vzz; Au2's d orbitals hold 9.55 electrons, and dxy + dx²−y² − (dxz + dyz)/2 − dz² is +0.05, with z along the axis of Vzz. These counts move charge from anions to cations, so they compare only between sites with like neighbours, and to about 0.03 electron. A positive imbalance makes Vzz more positive, but uneven p orbitals, which aren't counted, often outweigh it.", "The isomer shift is against a source in Pt, from the density at the nucleus by a straight line that is fitted to the measured shifts of 12 sites. It misses those by nearly a fifth of their range, so the shift isn't given as a value."]}, "run_times": {"this_property": ["r²SCAN single point with electric field gradients (11 atoms, 880 k-points): 45 s on 4 vCPUs (Intel Xeon).", "r²SCAN single point with electric field gradients on a coarser k-mesh as a check (11 atoms, 480 k-points): 43 s on 4 vCPUs (Intel Xeon).", "r²SCAN single point (11 atoms, 480 k-points): 10 s on 16 vCPUs (AMD EPYC).", "Together these used 8.5 vCPU-minutes."]}}